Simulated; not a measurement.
{"formula": "Ra2Cu2US5", "space_group": "C2/m", "property": "refractive index and optical absorption", "method": {"name": "r²SCAN by independent particles, moved to HSE06's gap, without excitons, local fields, phonons or spin–orbit coupling", "program": "dft", "known_error": "We have no test on magnets, and in our tests on 54 other crystals with direct gaps over 1.2 eV, it missed the refractive index measured below the gap by 3% on average."}, "notes": ["Spin–orbit coupling, which is left out, splits a partly filled f shell, and may change the gap and this spectrum markedly.", "The onsets share the error of HSE06's gap. We have no test on such magnets, and in our tests on four magnetic dioxides of actinides HSE06 missed the measured gap by 0.3 eV on average.", "The remaining notes are on the crystal's structure and ground state.", "Nearly all the compounds of Ra from which the hull is built are copies of like elements' compounds, so a missing competing phase is likelier than usual.", "A partly filled 5f shell has several states in r²SCAN, and a calculation can end in one that is up to 0.1 eV per atom above the lowest, with another gap and another ranking of the magnetic orders.", "The ground state's moments on uranium are the spins alone, without the orbital moments that spin–orbit coupling brings. The real moments on uranium, and their order, may be quite different, or they may vanish.", "r²SCAN puts the filled 5f levels of uranium too high and the empty ones too low, so the real gap may be much wider than r²SCAN's.", "r²SCAN can choose the wrong magnetic order, or give one to a crystal that really has none."], "caution": "Some of these results are doubtful; see the notes after them.", "values": {"refractive_index_at_long_wavelengths": 2.47, "electronic_permittivity": 6.11, "refractive_index_at_589_nm": 2.81, "refractive_index_at_589_nm_by_polarisation": {"at 16° from a": 2.53, "at 10° from c": 2.79, "along b": 3.1}, "birefringence_at_long_wavelengths": 0.196, "birefringence_at_589_nm": 0.562, "abbe_number": null, "onset_of_direct_absorption_at_1_per_μm_eV": 2.04, "onset_above_band_gap_eV": 0.19, "onset_of_direct_absorption_at_10_per_μm_eV": 2.52, "direct_absorption_at_589_nm_per_μm": 3.5, "efficiency_of_an_ideal_solar_cell_0.5_μm_thick_by_direct_absorption_percent": 19.9}, "structure": {"cell": {"a": 13.974, "b": 4.131, "c": 9.428, "beta": 115.67}, "sites": [["Ra", "4i", 0.1783, 0, 0.6995], ["Cu", "4i", 0.4508, 0, 0.7043], ["U", "2a", 0, 0, 0], ["S", "2d", 0, 0.5, 0.5], ["S", "4i", 0.1376, 0, 0.3047], ["S", "4i", 0.3917, 0, 0.0639]], "relaxed_in": "r²SCAN", "starting_structure": "a guess, made by putting other elements into another crystal's structure, with its cell estimated from like compounds, by learned potentials and a fit to DFT's volumes"}, "ground_state": {"method": "r²SCAN", "program": "dft", "energy_above_hull_meV_per_atom": 0, "magnetic_order": "antiferromagnetic", "kind_of_order_is_decided_in_this_method": false}, "notes_on_the_results": {"notes": ["Every transition is moved up by 1.13 eV, which makes the least direct gap 1.95 eV, as in HSE06. The band gap in HSE06 is 1.85 eV, and without phonons nothing is absorbed between the two.", "The transition across r²SCAN's least direct gap is forbidden or nearly so: its Kane energy 2|p|²/m is under 0.01 eV. The first transition at that point whose mean Kane energy is 1 eV or more lies 2.30 eV higher.", "Some polarisation reaches 1 per μm at 2.02 eV, and at 2.44 eV all of them do, a spread of 0.42 eV. The first polarisation lies along b and the last at 18° from a, 90° apart.", "Up to 9 eV, the mean ε₂, smoothed by 0.1 eV, has peaks of 2.5 at 2.6 eV and 5.1 at 4.7 eV.", "Light of 589 nm lies above the direct gap, so the index there is the real part of a complex one, which we haven't tested and which can change fast with the wavelength. The mean index rises by 0.2376 from 656 to 486 nm, for an Abbe number of 7.6, which doesn't count, since the crystal absorbs at or near those wavelengths.", "Sunlight (AM1.5G) offers 18.3 mA/cm² above the band gap of 1.85 eV, of which a film 500 nm thick on a mirror, with no reflection at its front, absorbs 14.0 by direct transitions. With only the radiative loss of a perfect absorber with that gap, a film's efficiency would be 19.9%. That is as uncertain as the absorption near the edge.", "The shift exceeds the gap that it corrects, so the strength of the absorption near the edge is uncertain. Where that absorption is strong, the index is uncertain too, even at long wavelengths. In a magnet one shift for all transitions is crude, and those within an ion's own shell, which colour many such crystals, are missing. With uranium, spin–orbit coupling could lower the edge by anything from almost nothing to about 1.2 eV, and no value from this spectrum is corrected for that. If p, d or f levels of uranium form a band edge, spin–orbit coupling mixes them, which can brighten a weak or forbidden transition, though not one that parity forbids, and can shrink the spread between polarisations. r²SCAN misplaces the f levels of uranium, so the transitions from or to them are unreliable."]}, "run_times": {"this_property": ["HSE06 single point with band energies, 2 runs (20 atoms, 12 k-points, bands at 3 k-points, spin-polarised): 11 to 71 min each on 32 vCPUs (Intel Xeon).", "PBEsol+U single point, 2 runs (20 atoms, 12 k-points, spin-polarised): 74 to 91 s each on 4 vCPUs (Intel Xeon).", "PBEsol+U single point (20 atoms, 12 k-points, spin-polarised): 91 s on 16 vCPUs (Intel Xeon).", "PBEsol+U search for the lowest filling of the orbitals (20 atoms, 12 k-points, spin-polarised, light settings): 16 min on 4 vCPUs (Intel Xeon).", "r²SCAN single point with independent-particle optics, 2 runs (20 atoms, 96 k-points, spin-polarised): 3.1 min (1 k-point for the optics, 74 empty bands) and 2.0 h (134 empty bands, k·p interpolation between the k-points) on 16 vCPUs (Intel Xeon).", "Together these used 78 vCPU-hours."]}}